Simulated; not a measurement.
{"conductor": "IrAl (CsCl type)", "space_group": "Pm-3m (221)", "shape": "a free-standing (111) film with both faces ending in Al", "atoms_in_the_bare_cut's_repeat": "Al3Ir2", "nominal_thickness_nm_at_r²SCAN's_lattice": 0.43, "series": ["The (111) films of IrAl (CsCl type) with both faces ending in Al"], "about": "The ballistic conductance counts the channels that are open along the current, with the atoms at rest. It's the most that this perfect periodic structure could pass, with ideal contacts, and isn't a resistivity: a real line conducts far less once it's longer than a mean free path, and roughness can scatter its surface's states most.", "method": "Plane-wave PAW DFT in VASP, in r²SCAN, PBEsol, RPBE and PBEsol+SOC, at 450 eV, with the datasets Al and Ir, about 15 Å of vacuum and no dipole correction. The structure is r²SCAN's, and in PBEsol and RPBE it's scaled evenly to that method's own bulk volume, without being relaxed again. PBEsol+SOC adds spin–orbit coupling to PBEsol's converged potential, without further self-consistency. The self-consistent run, which gives the work function, has a Gaussian smearing of 0.06 eV, and k-points that span 60 Å or more. In its fixed potential we took the bands and their slopes at 484 k-points in r²SCAN, on a mesh that is 3 times as fine near the Fermi level. Our own script then continued each level linearly across its cell of that mesh, found the chemical potential at 300 K, and averaged the number of open channels over the electrons' energies. The bulk's values are calculated likewise, along the same direction. The nominal thickness is that of a layer that holds the conductor's atoms at the bulk's mean volume for an atom. The excess energy is at 0 K, over as much of the bulk crystal as its atoms make, with the rest as Al metal. That is a lower bound, as the conductor may form a richer compound before it can stand beside that element. 1 fΩ m² is 10⁻¹⁵ Ω m², and one quantum is 77.5 µS.", "structure_found_by": "It's a flat cut through the crystal. It keeps r²SCAN's bulk lattice along its plane, in the shortest repeat. PBEsol relaxed all its atoms, both as cut and from a shaken start with no symmetry. The shaken one ended no lower, to within 4 meV, so r²SCAN then relaxed the other. Longer repeats and other packings weren't searched, so it needn't be the lowest form, and a real film might reconstruct or break up. r²SCAN's relaxation has 0.1 eV of smearing, and k-points that span 40 Å or more. With those it also tried a start with parallel moments and one with mixed signs. No moment of 0.1 μB stayed that lowers the cell by 3 meV, so the final runs start with no spin.", "tests": "Our sums gave free electrons' exact conductance within 1% in one, two and three dimensions, but they can miscount at a node or a small gap, usually upwards, unless the mesh there is very fine. Several metals' bulk conductances are within about 1% of those that a second code, our DFT code, gave by another method, and CoSi's and CuAl2's within 3%. A finer mesh moved most tested bulks' by at most about 1%. In seven films, of Cu, Ru, Mo, NiAl, MoP, CoSi and NbAs, a cutoff of 600 eV, 5 Å more vacuum, denser k-points or a finer mesh for the bands moved r²SCAN's conductance by at most 1.1%, its excess energy by 0.4% and its work function by 0.03 eV (0.7%). ", "lab_check": "The conductance hasn't been checked against measurements. The work functions missed our check, on 24 clean faces of ten elements, in films of 1.5 nm or more, against Derry, Kern and Worth's recommended values (as arXiv:1902.07811 quotes them). On average r²SCAN's were 0.28 eV (5.9%) off, PBEsol's 0.20 eV (4.2%) and RPBE's 0.41 eV (8.7%), mostly too low, where our mark was 5%. Their changes between faces were 38 to 43% off, against a mark of 35%, though about 89% had the right sign.", "results": {"r²SCAN": {"ballistic_conductance_along": {"[10-1]": {"in_quanta_of_2e2_over_h_per_nm_of_width": 3.57, "per_area_of_the_cross_section_per_fOhm_m2": 0.64, "the_bulk's_per_fOhm_m2": 0.306, "over_the_bulk's": 2.09, "quanta_with_the_chemical_potential_shifted_by_eV": {"-0.2": 5.26, "-0.1": 5.0, "+0.1": 3.08, "+0.2": 3.05}, "conductivity_over_the_bulk's_if_all_states_had_one_lifetime": 1.06}, "[1-21]": {"in_quanta_of_2e2_over_h_per_nm_of_width": 3.57, "per_area_of_the_cross_section_per_fOhm_m2": 0.64, "the_bulk's_per_fOhm_m2": 0.309, "over_the_bulk's": 2.07, "quanta_with_the_chemical_potential_shifted_by_eV": {"-0.2": 5.22, "-0.1": 4.93, "+0.1": 3.12, "+0.2": 3.09}, "conductivity_over_the_bulk's_if_all_states_had_one_lifetime": 1.06}}, "density_of_states_at_the_chemical_potential_per_eV_and_atom_of_the_conductor": 0.781, "the_bulk's_density_of_states": 0.181, "work_function_eV": 4.69, "excess_energy_eV_per_atom": 0.668, "excess_energy_per_nominal_surface_J_m2": 1.72}, "PBEsol": {"lengths_scaled_by": 0.9989, "ballistic_conductance_along": {"[10-1]": {"in_quanta_of_2e2_over_h_per_nm_of_width": 3.64, "per_area_of_the_cross_section_per_fOhm_m2": 0.653, "the_bulk's_per_fOhm_m2": 0.321, "over_the_bulk's": 2.04, "quanta_with_the_chemical_potential_shifted_by_eV": {"-0.2": 5.12, "-0.1": 5.02, "+0.1": 3.06, "+0.2": 3.14}, "conductivity_over_the_bulk's_if_all_states_had_one_lifetime": 0.976}, "[1-21]": {"in_quanta_of_2e2_over_h_per_nm_of_width": 3.66, "per_area_of_the_cross_section_per_fOhm_m2": 0.658, "the_bulk's_per_fOhm_m2": 0.326, "over_the_bulk's": 2.02, "quanta_with_the_chemical_potential_shifted_by_eV": {"-0.2": 5.16, "-0.1": 5.0, "+0.1": 3.11, "+0.2": 3.2}, "conductivity_over_the_bulk's_if_all_states_had_one_lifetime": 0.976}}, "density_of_states_at_the_chemical_potential_per_eV_and_atom_of_the_conductor": 0.882, "the_bulk's_density_of_states": 0.194, "work_function_eV": 4.65, "excess_energy_eV_per_atom": 0.691, "excess_energy_per_nominal_surface_J_m2": 1.79}, "RPBE": {"lengths_scaled_by": 1.0122, "ballistic_conductance_along": {"[10-1]": {"in_quanta_of_2e2_over_h_per_nm_of_width": 3.36, "per_area_of_the_cross_section_per_fOhm_m2": 0.595, "the_bulk's_per_fOhm_m2": 0.321, "over_the_bulk's": 1.85, "quanta_with_the_chemical_potential_shifted_by_eV": {"-0.2": 5.1, "-0.1": 4.88, "+0.1": 3.08, "+0.2": 3.05}, "conductivity_over_the_bulk's_if_all_states_had_one_lifetime": 0.93}, "[1-21]": {"in_quanta_of_2e2_over_h_per_nm_of_width": 3.39, "per_area_of_the_cross_section_per_fOhm_m2": 0.601, "the_bulk's_per_fOhm_m2": 0.326, "over_the_bulk's": 1.84, "quanta_with_the_chemical_potential_shifted_by_eV": {"-0.2": 5.14, "-0.1": 4.86, "+0.1": 3.13, "+0.2": 3.09}, "conductivity_over_the_bulk's_if_all_states_had_one_lifetime": 0.93}}, "density_of_states_at_the_chemical_potential_per_eV_and_atom_of_the_conductor": 0.752, "the_bulk's_density_of_states": 0.21, "work_function_eV": 4.49, "excess_energy_eV_per_atom": 0.561, "excess_energy_per_nominal_surface_J_m2": 1.41}, "PBEsol+SOC": {"lengths_scaled_by": 0.9989, "ballistic_conductance_along": {"[10-1]": {"in_quanta_of_2e2_over_h_per_nm_of_width": 3.36, "per_area_of_the_cross_section_per_fOhm_m2": 0.604, "the_bulk's_per_fOhm_m2": 0.307, "over_the_bulk's": 1.97, "quanta_with_the_chemical_potential_shifted_by_eV": {"-0.2": 5.07, "-0.1": 4.89, "+0.1": 1.85, "+0.2": 1.8}, "conductivity_over_the_bulk's_if_all_states_had_one_lifetime": 0.827}, "[1-21]": {"in_quanta_of_2e2_over_h_per_nm_of_width": 3.33, "per_area_of_the_cross_section_per_fOhm_m2": 0.598, "the_bulk's_per_fOhm_m2": 0.311, "over_the_bulk's": 1.93, "quanta_with_the_chemical_potential_shifted_by_eV": {"-0.2": 4.97, "-0.1": 4.8, "+0.1": 1.89, "+0.2": 1.83}, "conductivity_over_the_bulk's_if_all_states_had_one_lifetime": 0.827}}, "density_of_states_at_the_chemical_potential_per_eV_and_atom_of_the_conductor": 0.952, "the_bulk's_density_of_states": 0.198}}, "agreement_on_the_conductance_per_area": {"[10-1]": {"range_across_methods_as_percent_of_their_mean": 9, "it_is": "above the bulk's in every method"}, "[1-21]": {"range_across_methods_as_percent_of_their_mean": 10, "it_is": "above the bulk's in every method"}}, "inside_the_film": {"about": "In r²SCAN. The shares of the conductance along [10-1] weigh each state by its projections on the atoms' spheres, which favour d orbitals.", "layers": 5, "spacings_of_the_top_layers_in_the_bulk_and_here_A": [[0.864, 0.742], [0.864, 0.877], [0.864, 0.877]], "percent_of_the_conductance_by_layer_from_the_top": [["Al", 8.8], ["Ir", 37.7], ["Al", 6.9], ["Ir", 37.7], ["Al", 8.8]]}, "structure_in_r²SCAN": {"repeat_A": [[4.2342, 0.0, 0.0], [2.1171, 3.6669, 0.0]], "currents'_directions": {"[10-1]": [1.0, 0.0, 0.0], "[1-21]": [0.0, -1.0, 0.0]}, "atoms_A": [["Al", 4.234, 2.445, 7.632], ["Ir", 0.0, 0.0, 8.373], ["Al", 2.117, 1.222, 9.25], ["Ir", 4.234, 2.445, 10.127], ["Al", 0.0, 0.0, 10.868]]}, "run_times": ["r²SCAN relaxation of a bulk crystal, in VASP, 4 runs (1 to 2 atoms): 12 to 30 s each on 16 vCPUs (AMD EPYC, Intel Xeon).", "r²SCAN bands of a bulk crystal, in VASP (2 atoms): 259 s on 16 vCPUs (AMD EPYC).", "PBEsol relaxation of a bulk crystal, in VASP, 4 runs (1 to 2 atoms): 6 to 9 s each on 16 vCPUs (AMD EPYC, Intel Xeon).", "PBEsol bands of a bulk crystal, in VASP (2 atoms): 107 s on 16 vCPUs (AMD EPYC).", "RPBE relaxation of a bulk crystal, in VASP, 4 runs (1 to 2 atoms): 5 to 11 s each on 16 vCPUs (AMD EPYC, Intel Xeon).", "RPBE bands of a bulk crystal, in VASP (2 atoms): 81 s on 16 vCPUs (AMD EPYC).", "PBEsol bands with spin–orbit coupling of a bulk crystal, in VASP (2 atoms): 202 s on 16 vCPUs (Intel Xeon).", "PBEsol relaxation of a film, in VASP, 2 runs (5 atoms): 45 to 130 s each on 16 vCPUs (AMD EPYC, Intel Xeon).", "r²SCAN relaxation of a film, in VASP (5 atoms): 94 s on 16 vCPUs (Intel Xeon).", "r²SCAN single point of a film, in VASP, 2 runs (5 atoms): 122 to 155 s each on 16 vCPUs (AMD EPYC, Intel Xeon).", "r²SCAN bands of a film, in VASP (5 atoms): 542 s on 16 vCPUs (AMD EPYC).", "r²SCAN single point of a bulk crystal, in VASP, 2 runs (1 to 2 atoms): 20 to 76 s each on 16 vCPUs (AMD EPYC, Intel Xeon).", "PBEsol bands of a film, in VASP (5 atoms): 642 s on 16 vCPUs (Intel Xeon).", "PBEsol single point of a bulk crystal, in VASP, 2 runs (1 to 2 atoms): 5 to 42 s each on 16 vCPUs (AMD EPYC).", "RPBE bands of a film, in VASP (5 atoms): 379 s on 16 vCPUs (Intel Xeon).", "RPBE single point of a bulk crystal, in VASP, 2 runs (1 to 2 atoms): 23 to 37 s each on 16 vCPUs (AMD EPYC).", "PBEsol bands with spin–orbit coupling of a film, in VASP (5 atoms): 1,604 s on 16 vCPUs (AMD EPYC)."]}